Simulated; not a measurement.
{"formula": "KSbIF3", "space_group": "P-1", "property": "spin–orbit splittings at the band edges", "method": {"name": "r²SCAN with spin–orbit coupling", "program": "dft", "known_error": "In our tests on 11 semiconductors with no atom heavier than tellurium, r²SCAN's split-off energies were typically 5% under the measured ones (in Carrier and Wei, arXiv:cond-mat/0403409), while its gaps are usually too narrow, and its spin splittings have had only one test against measurement (Sakano et al., arXiv:1205.3005)."}, "notes": ["The bands, and so the gap, were made self-consistent with spin–orbit coupling, with no atom moved.", "The crystal has an inversion, which with time reversal keeps every level twofold, so no band's spins are split.", "Coordinates of k are in the reciprocal axes of the conventional cell.", "The remaining notes are on the crystal's structure and ground state.", "The gap of a halide in r²SCAN is typically 25 to 35% too narrow, by our tests.", "With spin–orbit coupling a gap in r²SCAN is usually too narrow, so it needn't be nearer the real one than the gap without."], "structure": {"cell": {"a": 4.441, "b": 7.738, "c": 9.194, "alpha": 109.52, "beta": 101, "gamma": 105.24}, "sites": [["K", "2i", 0.0221, 0.188, 0.3733], ["Sb", "2i", 0.2925, 0.6739, 0.2175], ["I", "2i", 0.4357, 0.2683, 0.0856], ["F", "2i", 0.2264, 0.2353, 0.6865], ["F", "2i", 0.2914, 0.6367, 0.4204], ["F", "2i", 0.3895, 0.9589, 0.3247]], "relaxed_in": "r²SCAN", "starting_structure": "a calculated one from the Alexandria database"}, "values": {"r²SCAN_gap_without_the_coupling_eV": 3.63, "r²SCAN_gap_with_the_coupling_eV": 3.4, "valence_top_at": "near k = (0.17, −0.06, 0.35)", "conduction_bottom_at": "near k = (−0.28, 0.21, 0.22)", "valence_spin_splitting_meV": 0, "valence_spin_splitting_coefficient_α_eV_Å": 0, "conduction_spin_splitting_meV": 0, "conduction_spin_splitting_coefficient_α_eV_Å": 0}, "ground_state": {"method": "r²SCAN", "program": "dft", "energy_above_hull_meV_per_atom": 0, "magnetic_order": "none"}, "notes_on_the_results": {"notes": ["Without the coupling, neither edge is a threefold level that lies clear of the other bands, so no split-off energy is given."]}, "run_times": {"this_property": ["r²SCAN+SOC single point with band energies (12 atoms, 45 k-points, with a search for the band edges over many further k-points): 21 s on 16 vCPUs (Intel Xeon)."]}}